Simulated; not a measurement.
{"formula": "TiNi2Cu", "space_group": "I4/mmm", "property": "relaxed structure and formation energy", "method": {"name": "r²SCAN", "program": "dft", "known_error": "On alloys and other crystals with few anions or none in our tests, it missed measured formation enthalpies by 0.05 eV per atom and volumes by 1.5% on average. Its competing phases and elements may have used any of our builds. Put on one zero, their energies agreed within 0.13 meV per atom in nine of ten, but about one magnetic run in fifty ended in another state."}, "notes": ["A learned potential took the relaxation's first steps, and DFT finished it. No distortion of lower symmetry was looked for, except any that an order of spins or orbitals brings, so the crystal may be unstable against one.", "The hull is built from a list of measured and predicted phases of these elements, in the same method. Most of those were relaxed by a learned potential and then loosely by DFT, which in a few left the potential's cell as it was.", "In our tests the cohesive energies of 22 transition metals missed by 0.4 eV per atom on average, and a compound carries its elements' errors in proportion.", "The states at the Fermi level are averaged over about 0.1 eV.", "The formation energy is relative to ω-Ti (lower in r²SCAN than its usual form), ferromagnetic fcc Ni and fcc Cu.", "The relaxed crystal is itself among the listed phases, one from the Materials Project."], "values": {"formation_energy_eV_per_atom": -0.34, "energy_above_hull_meV_per_atom": 9, "cohesive_energy_eV_per_atom": 4.81, "band_gap_eV": 0.0, "states_at_fermi_level_per_eV_per_atom": 0.43, "unenhanced_sommerfeld_coefficient_mJ_per_K2_per_mol_of_atoms": 1.01, "density_g_per_cm3": 8.07, "volume_Å3_per_atom": 11.77, "magnetic_order": "none", "dimensions_of_bonding": 3, "is_polar": false, "nearest_neighbours_Å": {"Ni–Cu": 2.54, "Ti–Ni": 2.54}, "neighbours": {"Ti": "8 Ni at 2.54 Å and 4 Cu at 2.59 Å [cuboctahedron]", "Ni": "4 Ti at 2.54 Å, 4 Cu at 2.54 Å and 4 Ni at 2.59 Å [cuboctahedron]", "Cu": "8 Ni at 2.54 Å and 4 Ti at 2.59 Å [cuboctahedron]"}, "shortest_distances_of_other_pairs_Å": {"Ti–Ti": 3.66, "Cu–Cu": 3.66}, "lowest_mixture_of_other_formulas": [{"formula": "TiNi3", "space_group": "P6_3/mmc", "share_of_atoms": 0.5, "formation_energy_eV_per_atom": -0.465, "structure_is_from": "the Materials Project"}, {"formula": "TiNiCu", "space_group": "I4mm", "share_of_atoms": 0.375, "formation_energy_eV_per_atom": -0.309, "structure_is_from": "the Materials Project"}, {"formula": "Cu", "share_of_atoms": 0.125}], "energy_above_that_mixture_meV_per_atom": 9}, "structure": {"cell": {"a": 3.657, "c": 7.039}, "sites": [["Ti", "2a", 0, 0, 0], ["Ni", "4d", 0, 0.5, 0.25], ["Cu", "2b", 0, 0, 0.5]], "relaxed_in": "r²SCAN", "before_relaxation": {"source": "a calculated one from the Alexandria database", "space_group": "I4/mmm", "cell": {"a": 3.688, "c": 7.14}, "sites": [["Ti", "2a", 0, 0, 0], ["Ni", "4d", 0, 0.5, 0.25], ["Cu", "2b", 0, 0, 0.5]]}}, "notes_on_the_results": {"notes": ["Another structure of this formula, one from the Materials Project in space group Pmmn, lies 14 meV per atom above the crystal.", "No lower state came from starting with parallel or opposed spins."]}, "run_times": {"relaxation_and_ground_state": ["The learned potential PET-OMat, first guess at the structure, which DFT may not use (4 atoms): 12 s on 4 vCPUs (AMD EPYC).", "r²SCAN single point, 9 runs: from 4 s (4 atoms, 864 k-points, light settings) to 11 s (8 atoms, 400 k-points, spin-polarised, light settings) on 4 vCPUs (AMD EPYC), summing to 65 s.", "r²SCAN single point (8 atoms, 500 k-points, spin-polarised, light settings): 11 s on 16 vCPUs (AMD EPYC).", "r²SCAN relaxation (4 atoms, 800 k-points, 6 steps): 11 s on 4 vCPUs (AMD EPYC).", "r²SCAN relaxation (4 atoms, 4,500 k-points, 6 steps): 12 s on 16 vCPUs (AMD EPYC).", "r²SCAN single point with band energies (4 atoms, 972 k-points, bands at 392 k-points): 11 s on 4 vCPUs (AMD EPYC).", "Together these used 13 vCPU-minutes."]}}